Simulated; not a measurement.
{"formula": "C14H14Sn", "space_group": "P-1", "property": "spin–orbit splittings at the band edges", "method": {"name": "r²SCAN with spin–orbit coupling", "program": "dft", "known_error": "In our tests on 11 semiconductors with no atom heavier than tellurium, r²SCAN's split-off energies were typically 5% under the measured ones (in Carrier and Wei, arXiv:cond-mat/0403409), while its gaps are usually too narrow, and its spin splittings have had only one test against measurement (Sakano et al., arXiv:1205.3005)."}, "notes": ["The bands, and so the gap, were made self-consistent with spin–orbit coupling, with no atom moved.", "The crystal has an inversion, which with time reversal keeps every level twofold, so no band's spins are split.", "Coordinates of k are in the reciprocal axes of the conventional cell.", "The remaining notes are on the crystal's structure and ground state.", "In a crystal of molecules, the gap in r²SCAN+rVV10 was typically 35 to 45% narrower than by G₀W₀ in our tests."], "structure": {"cell": {"a": 7.296, "b": 7.887, "c": 10.47, "alpha": 107.7, "beta": 109.09, "gamma": 90.03}, "sites": [["Sn", "2i", 0.1612, 0.1985, 0.0463], ["C", "2i", 0.0084, 0.315, 0.6344], ["C", "2i", 0.0444, 0.8834, 0.7512], ["C", "2i", 0.0654, 0.8249, 0.6151], ["C", "2i", 0.0796, 0.2833, 0.5102], ["C", "2i", 0.1098, 0.707, 0.0518], ["C", "2i", 0.1329, 0.1814, 0.2411], ["C", "2i", 0.2015, 0.0025, 0.8643], ["C", "2i", 0.1994, 0.7898, 0.4311], ["C", "2i", 0.2314, 0.8721, 0.5878], ["C", "2i", 0.2524, 0.3378, 0.5015], ["C", "2i", 0.2743, 0.2877, 0.366], ["C", "2i", 0.3657, 0.0451, 0.8357], ["C", "2i", 0.3847, 0.9807, 0.6994], ["C", "2i", 0.4139, 0.3906, 0.1216], ["H", "2i", -0.0048, 0.5418, 0.3158], ["H", "2i", 0.1059, 0.2659, 0.7165], ["H", "2i", 0.0889, 0.6266, 0.115], ["H", "2i", 0.166, 0.6274, 0.9705], ["H", "2i", 0.2153, 0.8228, 0.1218], ["H", "2i", 0.2091, 0.8933, 0.3831], ["H", "2i", 0.3108, 0.7015, 0.4138], ["H", "2i", 0.3693, 0.4202, 0.595], ["H", "2i", 0.3974, 0.5137, 0.1979], ["H", "2i", 0.4098, 0.3371, 0.3609], ["H", "2i", 0.4281, 0.4223, 0.0309], ["H", "2i", 0.4857, 0.1365, 0.9207], ["H", "2i", 0.455, 0.6656, 0.8291], ["H", "2i", 0.516, 0.0217, 0.6844]], "relaxed_in": "r²SCAN+rVV10", "starting_structure": "a measured one from the Crystallography Open Database"}, "values": {"r²SCAN_gap_without_the_coupling_eV": 2.84, "r²SCAN_gap_with_the_coupling_eV": 2.84, "valence_top_at": "zone-boundary point k = (0, 0.5, −0.5)", "conduction_bottom_at": "zone-boundary point k = (0.5, 0, −0.5)", "valence_spin_splitting_meV": 0, "valence_spin_splitting_coefficient_α_eV_Å": 0, "conduction_spin_splitting_meV": 0, "conduction_spin_splitting_coefficient_α_eV_Å": 0}, "ground_state": {"method": "r²SCAN+rVV10", "program": "dft", "energy_above_hull_meV_per_atom": 177, "magnetic_order": "none"}, "notes_on_the_results": {"notes": ["Without the coupling, neither edge is a threefold level that lies clear of the other bands, so no split-off energy is given.", "The remaining notes are on the crystal's structure and ground state.", "Its volume ends 6% smaller than in the measured structure from which it began. The calculation leaves out thermal and zero-point expansion."]}, "run_times": {"this_property": ["r²SCAN single point, 2 runs (58 atoms): 12 s (24 k-points) and 26 s (84 k-points) on 16 vCPUs (Intel Xeon).", "r²SCAN single point with band energies, 3 runs (58 atoms, 24 k-points): from 11 s (bands at 15 k-points) to 26 s (bands at 45 k-points) on 16 vCPUs (Intel Xeon), summing to 63 s.", "r²SCAN+SOC single point with band energies (58 atoms, 24 k-points, with a search for the band edges over many further k-points): 39 s on 16 vCPUs (Intel Xeon).", "Together these used 37 vCPU-minutes."]}}